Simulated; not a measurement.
{"property": "hyperfine couplings of a paramagnetic defect, as ESR and ENDOR would see them", "host": "wurtzite AlN", "formula": "AlN", "defect": "Be on a site of Al", "symbol": "Be_Al", "charge": 0, "spin_S": "1/2", "method": "Every coupling is calculated by DFT, and not measured, in the plane-wave PAW program VASP 6.6.1 (a patched build), with the tensors as in Szász, Hornos, Marsman and Gali (Phys. Rev. B 88, 075202). Each is under its method's name: the screened hybrid HSE06; DD-PBE0, an unscreened hybrid with a share of 1/ε∞ = 0.236 of exact exchange (with ε∞ from r²SCAN in our DFT code); the meta-GGA r²SCAN; or the GGA PBEsol. With less exact exchange a trapped carrier tends to spread further. The cell has 160 sites, on r²SCAN's lattice from our DFT code, with the Γ point alone, a cutoff of 400 eV and the PAW files Al_GW, Be_sv and N. The starting structure and the spin came from an earlier search over sites, shapes and spins, in r²SCAN and HSE06 in our DFT code. HSE06 relaxed it at that spin, aiming at forces under 0.05 eV/Å. Each method was then made self-consistent at that one structure and spin, from HSE06's orbitals. To show the one k-point's error, which is probably smaller in the hybrids, PBEsol was also run on a 2×2×2 Monkhorst–Pack mesh. The contact term includes VASP's perturbative term for the core's polarisation at N, which VASP finds with a GGA's potential in every method. It leaves out the frozen core's polarisation at Al. The calculation is scalar-relativistic, with no spin–orbit coupling, and so has no g shift and no orbital term. It has no vibrations either. Nuclear spins, moments and abundances are from EasySpin's table, after Stone (IAEA INDC(NDS)-0658 and 0650).", "lab_check": "For nuclei other than transition-metal guests' own, the method passed its check against 73 measured couplings of 45 centres: HSE06's median error in a coupling's size was 7%, with 65 within 30%. DD-PBE0's was 7%, r²SCAN's 10% and PBEsol's 19%. HSE06's median error in 16 measured quadrupole couplings' sizes was 8%, and 58 of 71 centres had the point group of their source's model. Signs weren't checked, and many of the measured values were read from abstracts or from others' tables. Another 8 measured centres have no finished calculation.", "known_error": "In tests in HSE06 on a few centres, the largest coupling of the atom with the most spin changed by up to 7% in a cell twice as large (5 centres, in SiC, AlN, Si₃N₄ and HfO₂), by up to 3% with a higher cutoff and finer grids (9 centres), and by under 1% when relaxed further (10). In the first two of those tests, weaker couplings changed by up to 11% and 6%. All of those were at the Γ point. For five more centres in smaller cells of InGaZnO₄, In₂O₃ and ZnO, three of them at a mean-value point, the higher cutoff and finer grids changed none by over 4%. In narrower gaps the spin reaches further, and the errors are larger: for Se⁺ in Si, in PBEsol, 512 sites on a mesh changed the nearest Si's coupling by about 20%, and a weaker one by over a factor of two. Each PAW file was tested on a few small radicals or free ions, against all-electron X2C in PySCF in the same functional, with the coupling's operator by our own code. Each isotope below has VASP's error in a for the worst test with s-like spin, and for the worst with pure p or d spin, whose a comes from polarisation alone, where there was such a test. Those errors are percentages of the all-electron HSE06 value, and a positive one lies on the side away from zero. With p or d spin, much of r²SCAN's and PBEsol's difference from HSE06 in a is this error in the core's treatment, so b and the atoms' spins compare the functionals more fairly. The field gradients weren't tested in that way. Quadrupole couplings of B, Zn, Ga, Ge and In may be somewhat off. Searching 61 defects again, with three times the random moves, found a lower state at 7 of their 183 stable charges (4%).", "definitions": "Couplings are for H = S·A·I, with the state's whole spin S, and include the sign of the isotope's magnetic moment. The isotropic part a is the contact term. The axial part b is half of the dipolar principal value of largest size, so an axial tensor has a + 2b along its axis and a − b across it. At g = 2, 28.0 MHz splits a line by 1 mT. Vzz is the electric field gradient's principal value of largest size, and η is |Vxx − Vyy|/|Vzz|. In the methods other than HSE06, b and Vzz are from the principal values whose axes lie nearest to HSE06's. An atom's spin is the net spin, in electrons, of all the space that is nearer to it than to any other atom, so a vacancy's is shared among its neighbours. The parts by angular momentum are those within its PAW sphere, which misses much of a diffuse orbital and can take in some of a neighbour's. Places are in Å from the defect's middle. They and the axes are in the Cartesian frame of the primitive cell below. A small v is a vacancy.", "notes": ["The quadrupole coupling of Al may be somewhat too small, through its PAW file.", "The quadrupole coupling of Be may be somewhat too large, through its PAW file.", "In r²SCAN the a of Be is a little rough. "], "structure_in_HSE06": {"in_words": "One Be lies 0.42 Å from a 4-fold site of Al, with 3 N at 1.72 Å.", "atoms_as_element_x_y_z_spin": ["Be 0.00 0.00 0.00 0.01", "N 0.00 -1.71 -0.16 0.02", "N -1.48 0.86 -0.16 0.02", "N 1.48 0.86 -0.16 0.02", "N 0.00 0.00 2.57 0.77"]}, "spin_on_all_atoms_by_element": {"HSE06": {"Al": 0.01, "Be": 0.01, "N": 0.99}, "DD-PBE0": {"Al": 0.01, "Be": 0.01, "N": 0.99}, "r²SCAN": {"Al": 0.0, "Be": 0.0, "N": 0.99}, "PBEsol": {"Al": 0.02, "Be": 0.01, "N": 0.97}, "PBEsol on the mesh": {"Al": 0.02, "Be": 0.01, "N": 0.97}}, "isotopes": {"⁹Be": {"I": "3/2", "γ/2π_MHz/T": -5.983, "Q_barn": 0.0529, "natural_abundance_percent": 100.0, "tests_on_radicals": {"with s-like spin": {"all_electron_a_in_HSE06_MHz": -180, "VASP's_error_percent": {"HSE06": 0, "r²SCAN": -8, "PBEsol": 1}}, "VASP's_error_in_b_in_HSE06_percent": -4}}, "¹⁴N": {"I": "1", "γ/2π_MHz/T": 3.078, "Q_barn": 0.02044, "natural_abundance_percent": 99.632, "tests_on_radicals": {"with s-like spin": {"all_electron_a_in_HSE06_MHz": 127, "VASP's_error_percent": {"HSE06": 2, "r²SCAN": 13, "PBEsol": 5}}, "with pure p spin": {"all_electron_a_in_HSE06_MHz": 26.2, "VASP's_error_percent": {"HSE06": 6, "r²SCAN": 67, "PBEsol": 22}}, "VASP's_error_in_b_in_HSE06_percent": 3}}, "²⁷Al": {"I": "5/2", "γ/2π_MHz/T": 11.103, "Q_barn": 0.1466, "natural_abundance_percent": 100.0, "tests_on_radicals": {"with s-like spin": {"all_electron_a_in_HSE06_MHz": 640, "VASP's_error_percent": {"HSE06": -1, "r²SCAN": -5, "PBEsol": 0}}, "with pure p spin": {"all_electron_a_in_HSE06_MHz": -118, "VASP's_error_percent": {"HSE06": 4, "r²SCAN": 11, "PBEsol": -4}}, "VASP's_error_in_b_in_HSE06_percent": 0}}}, "about_the_shells": "No symmetry was imposed on the runs. The approximate point group has those of the crystal's operations that keep the nearby atoms within 0.07 Å (0.2 Å in a flexible network, if its bonds match), and the main spins and their couplings within 15%, in HSE06 or on a mesh if one was run. Spins and tensors are averaged over it, since the supercell and its k-point often have less symmetry than the defect. Where they split like nuclei by more than that, the group found is too low. A shell is the nuclei of one element that lie about as far from the defect's middle and whose principal values match within about 5% of the largest, by symmetry or by chance. Its values are their mean, and its place, neighbours and axis are those of one of them. Only the defect's own atoms, those with the most spin and the most strongly coupled are given, and none that lies nearly as close to the defect's image in the next cell. The values are for one frozen structure, whose spin can be gathered on fewer atoms than ESR finds. A real centre that hops or tunnels between like distortions shows their average, and one on another of the host's sites may differ.", "approximate_point_group": "C3v", "shells": [{"nucleus": "⁹Be", "count": 1, "role": "the defect's own", "place_Å": "0.00 0.00 0.00", "from_the_nearest_atom_with_the_most_spin_Å": 2.57, "neighbours": "3 N at 1.72 Å", "spin_on_each_atom": {"HSE06": 0.007, "DD-PBE0": 0.007, "r²SCAN": 0.004, "PBEsol": 0.007, "PBEsol on the mesh": 0.008}, "spin_in_its_sphere_in_HSE06": {"s": -0.001, "p": -0.002}, "isotropic_a_MHz": {"HSE06": 1.3, "DD-PBE0": 1.26, "r²SCAN": 1.59, "PBEsol": -0.89, "PBEsol on the mesh": -0.9}, "axial_b_MHz": {"HSE06": -0.59, "DD-PBE0": -0.58, "r²SCAN": -0.51, "PBEsol": -0.4, "PBEsol on the mesh": -0.42}, "principal_values_in_HSE06_MHz": [1.89, 1.89, 0.12], "axis_of_b_in_HSE06": "0.00 0.00 1.00", "quadrupole_coupling_eQVzz/h_MHz": {"HSE06": 2.0, "DD-PBE0": 2.0, "r²SCAN": 1.93, "PBEsol": 1.87, "PBEsol on the mesh": 1.87}, "η_in_HSE06": 0.0}, {"nucleus": "¹⁴N", "count": 1, "role": "the one with the most spin in HSE06", "place_Å": "0.00 0.00 2.57", "neighbours": "3 Al at 1.88 to 1.89 Å", "spin_on_each_atom": {"HSE06": 0.766, "DD-PBE0": 0.763, "r²SCAN": 0.727, "PBEsol": 0.604, "PBEsol on the mesh": 0.617}, "spin_in_its_sphere_in_HSE06": {"s": 0.018, "p": 0.489}, "isotropic_a_MHz": {"HSE06": 22.6, "DD-PBE0": 22.1, "r²SCAN": 43.2, "PBEsol": 15.6, "PBEsol on the mesh": 16.0}, "core's_part_of_a_in_HSE06_MHz": -35.2, "axial_b_MHz": {"HSE06": 35.4, "DD-PBE0": 35.4, "r²SCAN": 34.3, "PBEsol": 27.8, "PBEsol on the mesh": 28.4}, "principal_values_in_HSE06_MHz": [93.5, -12.8, -12.8], "axis_of_b_in_HSE06": "0.00 0.00 1.00", "quadrupole_coupling_eQVzz/h_MHz": {"HSE06": 5.68, "DD-PBE0": 5.68, "r²SCAN": 5.38, "PBEsol": 4.48, "PBEsol on the mesh": 4.57}, "η_in_HSE06": 0.0}, {"nucleus": "²⁷Al", "count": 3, "place_Å": "0.00 -1.85 2.92", "from_the_nearest_atom_with_the_most_spin_Å": 1.89, "neighbours": "4 N at 1.87 to 1.90 Å", "spin_on_each_atom": {"HSE06": -0.002, "DD-PBE0": -0.002, "r²SCAN": -0.003, "PBEsol": 0.0, "PBEsol on the mesh": 0.0}, "spin_in_its_sphere_in_HSE06": {"s": -0.003, "p": -0.005, "d": 0.004}, "isotropic_a_MHz": {"HSE06": -27.3, "DD-PBE0": -27.2, "r²SCAN": -27.2, "PBEsol": -21.2, "PBEsol on the mesh": -21.5}, "axial_b_MHz": {"HSE06": 1.04, "DD-PBE0": 1.05, "r²SCAN": 0.77, "PBEsol": 0.78, "PBEsol on the mesh": 0.8}, "principal_values_in_HSE06_MHz": [-28.7, -28.0, -25.2], "axis_of_b_in_HSE06": "0.00 1.00 0.00", "quadrupole_coupling_eQVzz/h_MHz": {"HSE06": 4.95, "DD-PBE0": 4.95, "r²SCAN": 4.74, "PBEsol": 4.72, "PBEsol on the mesh": 4.7}, "η_in_HSE06": 0.27}, {"nucleus": "¹⁴N", "count": 3, "place_Å": "0.00 -1.80 4.82", "from_the_nearest_atom_with_the_most_spin_Å": 2.88, "neighbours": "4 Al at 1.89 to 1.90 Å", "spin_on_each_atom": {"HSE06": 0.042, "DD-PBE0": 0.042, "r²SCAN": 0.047, "PBEsol": 0.055, "PBEsol on the mesh": 0.055}, "spin_in_its_sphere_in_HSE06": {"s": 0.002, "p": 0.031}, "isotropic_a_MHz": {"HSE06": 3.55, "DD-PBE0": 3.49, "r²SCAN": 4.44, "PBEsol": 2.4, "PBEsol on the mesh": 2.38}, "core's_part_of_a_in_HSE06_MHz": -2.28, "axial_b_MHz": {"HSE06": 2.45, "DD-PBE0": 2.46, "r²SCAN": 2.73, "PBEsol": 2.92, "PBEsol on the mesh": 2.93}, "principal_values_in_HSE06_MHz": [8.45, 1.12, 1.08], "axis_of_b_in_HSE06": "0.00 -0.59 0.80", "quadrupole_coupling_eQVzz/h_MHz": {"HSE06": 0.18, "DD-PBE0": 0.18, "r²SCAN": 0.21, "PBEsol": 0.28, "PBEsol on the mesh": 0.26}, "η_in_HSE06": 0.43}, {"nucleus": "²⁷Al", "count": 1, "place_Å": "0.00 0.00 5.40", "from_the_nearest_atom_with_the_most_spin_Å": 2.83, "neighbours": "4 N at 1.89 to 1.90 Å", "spin_on_each_atom": {"HSE06": -0.003, "DD-PBE0": -0.003, "r²SCAN": -0.003, "PBEsol": -0.001, "PBEsol on the mesh": -0.001}, "spin_in_its_sphere_in_HSE06": {"s": 0.001, "p": -0.002, "d": -0.001}, "isotropic_a_MHz": {"HSE06": 6.11, "DD-PBE0": 6.26, "r²SCAN": 6.63, "PBEsol": 7.53, "PBEsol on the mesh": 8.38}, "axial_b_MHz": {"HSE06": 0.39, "DD-PBE0": 0.39, "r²SCAN": 0.37, "PBEsol": 0.47, "PBEsol on the mesh": 0.48}, "principal_values_in_HSE06_MHz": [6.89, 5.72, 5.72], "axis_of_b_in_HSE06": "0.00 0.00 1.00", "quadrupole_coupling_eQVzz/h_MHz": {"HSE06": 1.52, "DD-PBE0": 1.52, "r²SCAN": 1.58, "PBEsol": 1.66, "PBEsol on the mesh": 1.63}, "η_in_HSE06": 0.0}, {"nucleus": "¹⁴N", "count": 3, "place_Å": "0.00 -1.71 -0.16", "from_the_nearest_atom_with_the_most_spin_Å": 3.23, "neighbours": "1 Be at 1.72 Å and 3 Al at 1.89 to 1.91 Å", "spin_on_each_atom": {"HSE06": 0.025, "DD-PBE0": 0.025, "r²SCAN": 0.029, "PBEsol": 0.035, "PBEsol on the mesh": 0.035}, "spin_in_its_sphere_in_HSE06": {"s": 0.001, "p": 0.018}, "isotropic_a_MHz": {"HSE06": 2.21, "DD-PBE0": 2.17, "r²SCAN": 2.93, "PBEsol": 1.63, "PBEsol on the mesh": 1.57}, "core's_part_of_a_in_HSE06_MHz": -1.32, "axial_b_MHz": {"HSE06": 1.45, "DD-PBE0": 1.46, "r²SCAN": 1.68, "PBEsol": 1.88, "PBEsol on the mesh": 1.85}, "principal_values_in_HSE06_MHz": [5.11, 0.77, 0.75], "axis_of_b_in_HSE06": "0.00 0.50 0.87", "quadrupole_coupling_eQVzz/h_MHz": {"HSE06": -0.39, "DD-PBE0": -0.39, "r²SCAN": -0.4, "PBEsol": -0.41, "PBEsol on the mesh": -0.39}, "η_in_HSE06": 0.88}, {"nucleus": "²⁷Al", "count": 3, "place_Å": "0.00 -1.79 -2.07", "from_the_nearest_atom_with_the_most_spin_Å": 4.97, "neighbours": "4 N at 1.89 to 1.91 Å", "spin_on_each_atom": {"HSE06": 0.002, "DD-PBE0": 0.002, "r²SCAN": 0.003, "PBEsol": 0.003, "PBEsol on the mesh": 0.003}, "spin_in_its_sphere_in_HSE06": {"p": 0.001, "d": 0.001}, "isotropic_a_MHz": {"HSE06": 1.69, "DD-PBE0": 1.77, "r²SCAN": 2.1, "PBEsol": 1.34, "PBEsol on the mesh": 1.91}, "axial_b_MHz": {"HSE06": 0.74, "DD-PBE0": 0.75, "r²SCAN": 0.85, "PBEsol": 1.02, "PBEsol on the mesh": 1.01}, "principal_values_in_HSE06_MHz": [3.17, 1.02, 0.9], "axis_of_b_in_HSE06": "0.00 0.04 1.00", "quadrupole_coupling_eQVzz/h_MHz": {"HSE06": 1.52, "DD-PBE0": 1.53, "r²SCAN": 1.54, "PBEsol": 1.55, "PBEsol on the mesh": 1.51}, "η_in_HSE06": 0.15}, {"nucleus": "²⁷Al", "count": 6, "place_Å": "1.53 2.65 0.41", "from_the_nearest_atom_with_the_most_spin_Å": 3.75, "neighbours": "4 N at 1.88 to 1.91 Å", "spin_on_each_atom": {"HSE06": 0.0, "DD-PBE0": 0.0, "r²SCAN": 0.0, "PBEsol": 0.0, "PBEsol on the mesh": 0.0}, "isotropic_a_MHz": {"HSE06": -0.85, "DD-PBE0": -0.87, "r²SCAN": -1.19, "PBEsol": -1.37, "PBEsol on the mesh": -1.36}, "axial_b_MHz": {"HSE06": 0.35, "DD-PBE0": 0.35, "r²SCAN": 0.34, "PBEsol": 0.28, "PBEsol on the mesh": 0.3}, "principal_values_in_HSE06_MHz": [-1.2, -1.19, -0.16], "axis_of_b_in_HSE06": "0.40 0.75 -0.52", "quadrupole_coupling_eQVzz/h_MHz": {"HSE06": 2.66, "DD-PBE0": 2.66, "r²SCAN": 2.58, "PBEsol": 2.52, "PBEsol on the mesh": 2.5}, "η_in_HSE06": 0.82}], "agreement_between_methods": {"about": "Each is against HSE06. The overlap is 1 − Σ|s − s′|/Σ(|s| + |s′|) over all atoms, and is 1 where their spins are the same. The counts and the mean are over the shells above that have a principal value of 5 MHz or more in HSE06, and the mean is of the changes' sizes, in the principal value whose axis lies nearest to that of HSE06's largest. DD-PBE0 has nearly HSE06's share of exact exchange in this host, so their agreement is little test.", "DD-PBE0": {"overlap_of_the_atoms'_spins": 1.0, "shells_with_the_same_sign_of_a": "5 of 5", "same_strongest_shell": true, "mean_change_in_the_largest_principal_value_percent": 1}, "r²SCAN": {"overlap_of_the_atoms'_spins": 0.95, "shells_with_the_same_sign_of_a": "5 of 5", "same_strongest_shell": true, "mean_change_in_the_largest_principal_value_percent": 14}, "PBEsol": {"overlap_of_the_atoms'_spins": 0.84, "shells_with_the_same_sign_of_a": "5 of 5", "same_strongest_shell": true, "mean_change_in_the_largest_principal_value_percent": 16}}, "host_crystal": {"space_group": "P6_3mc", "primitive_cell_Å": ["3.1071 0.0000 0.0000", "-1.5536 2.6908 0.0000", "0.0000 0.0000 4.9789"], "supercell_matrix": [[-4, 0, 0], [1, -2, 2], [2, 5, 0]], "nearest_image_Å": 12.4}, "run_times": ["a rough start in PBEsol or PBEsol+U, an HSE06 relaxation, and the couplings in HSE06 and then in the three other methods, and in PBEsol on a mesh, in VASP (160 atoms): 5,015 s on 16 vCPUs (AMD EPYC)."]}